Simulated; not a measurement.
{"formula": "Li2TlMnCl6", "space_group": "P-1", "property": "refractive index and optical absorption", "method": {"name": "r²SCAN+U+rVV10 by independent particles, moved to HSE06's gap, without excitons, local fields, phonons or spin–orbit coupling", "program": "dft", "known_error": "We have no test on magnets, and in our tests on 54 other crystals with direct gaps over 1.2 eV, it missed the refractive index measured below the gap by 3% on average."}, "notes": ["HSE06 can hold up moments and open a false gap in a compound that is really a metal, as many with one d electron or a mixed valence are.", "The onsets share the error of HSE06's gap. In our tests on 44 magnetic insulators of 3d metals, HSE06 missed the measured gap, mostly an edge of absorption, by 0.7 eV on average, and was usually too wide.", "Coordinates of k are in the reciprocal axes of the conventional cell.", "The remaining notes are on the crystal's structure and ground state.", "In our tests on five chlorides and bromides, the gap in r²SCAN with a U was up to 1.5 eV too narrow.", "r²SCAN+U+rVV10 can choose the wrong magnetic order, or give one to a crystal that really has none."], "caution": "Some of these results are doubtful; see the notes after them.", "values": {"refractive_index_at_long_wavelengths": 1.97, "electronic_permittivity": 3.88, "refractive_index_at_589_nm": 2.1, "refractive_index_at_589_nm_by_polarisation": {"at 48° from a": 1.7, "at 29° from b": 2.15, "at 31° from c": 2.4}, "birefringence_at_long_wavelengths": 0.288, "birefringence_at_589_nm": 0.697, "abbe_number": null, "onset_of_direct_absorption_at_1_per_μm_eV": 1.29, "onset_above_band_gap_eV": 0.17, "onset_of_direct_absorption_at_10_per_μm_eV": 2.23, "direct_absorption_at_589_nm_per_μm": 4.4, "efficiency_of_an_ideal_solar_cell_0.5_μm_thick_by_direct_absorption_percent": 26.7}, "structure": {"cell": {"a": 6.14, "b": 6.204, "c": 8.17, "alpha": 69.66, "beta": 66.52, "gamma": 62.71}, "sites": [["Li", "2i", 0.1546, 0.166, 0.488], ["Tl", "1a", 0, 0, 0], ["Mn", "1h", 0.5, 0.5, 0.5], ["Cl", "2i", 0.1197, 0.4449, 0.6844], ["Cl", "2i", 0.2465, 0.8871, 0.3038], ["Cl", "2i", 0.4445, 0.7494, 0.6811]], "relaxed_in": "r²SCAN+U+rVV10 (U = 1.7 eV on Mn)", "starting_structure": "a calculated one from the Alexandria database"}, "ground_state": {"method": "r²SCAN+U+rVV10", "program": "dft", "energy_above_hull_meV_per_atom": 69, "magnetic_order": "ferromagnetic", "kind_of_order_is_decided_in_this_method": false}, "notes_on_the_results": {"notes": ["Every transition is moved up by 0.94 eV, which makes the least direct gap 1.29 eV, as in HSE06. The band gap in HSE06 is 1.13 eV, and without phonons nothing is absorbed between the two.", "The transition across r²SCAN+U+rVV10's least direct gap, at a point near k = (0.45, 0.07, 0.63), is weak: its Kane energy 2|p|²/m is 0.05 eV, as a mean over polarisations. No transition at that point up to 3.0 eV higher has a mean Kane energy of 1 eV.", "Some polarisation reaches 1 per μm at 1.29 eV, and at 1.62 eV all of them do, a spread of 0.33 eV. The first polarisation lies at 33° from b and the last at 31° from a, 80° apart.", "Up to 8 eV, the mean ε₂, smoothed by 0.1 eV, has 5 peaks, of which the lowest in energy and the most prominent are 1.2 at 1.6 eV, 1.3 at 2.2 eV, 2.0 at 4.9 eV and 3.8 at 7.8 eV.", "Light of 589 nm lies above the direct gap, so the index there is the real part of a complex one, which we haven't tested and which can change fast with the wavelength. The mean index rises by 0.1103 from 656 to 486 nm, for an Abbe number of 10.0, which doesn't count, since the crystal absorbs at or near those wavelengths.", "Sunlight (AM1.5G) offers 43.5 mA/cm² above the band gap of 1.13 eV, of which a film 500 nm thick on a mirror, with no reflection at its front, absorbs 35.1 by direct transitions. With only the radiative loss of a perfect absorber with that gap, a film's efficiency would be 26.7%. That is as uncertain as the absorption near the edge.", "The shift exceeds the gap that it corrects, so the strength of the absorption near the edge is uncertain. Where that absorption is strong, the index is uncertain too, even at long wavelengths. In a magnet one shift for all transitions is crude, and those within an ion's own shell, which colour many such crystals, are missing. If p, d or f levels of Tl form a band edge, spin–orbit coupling mixes them, which can brighten a weak or forbidden transition, though not one that parity forbids, and can shrink the spread between polarisations.", "The remaining notes are on the crystal's structure and ground state.", "The magnetic order is undecided, since the lowest states are too close to rank with confidence.", "The gap depends on the order: in r²SCAN+U+rVV10 and on the same k-points, another state, with opposed spins and no net moment, has a gap that is 0.18 eV wider."]}, "run_times": {"this_property": ["HSE06 single point with band energies (10 atoms, 32 k-points, bands at 3 k-points, spin-polarised): 55 s on 16 vCPUs (Intel Xeon).", "r²SCAN+U+rVV10 single point with independent-particle optics (10 atoms, 180 k-points, 91 bands, k·p interpolation between the k-points, spin-polarised): 53 s on 16 vCPUs (Intel Xeon).", "r²SCAN+U+rVV10 single point with independent-particle optics (10 atoms, 180 k-points, 1 k-point for the optics, 19 empty bands, spin-polarised): 76 s on 16 vCPUs (Intel Xeon).", "Together these used 49 vCPU-minutes."]}}